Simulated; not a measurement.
{"formula": "C22H24La2O16", "space_group": "P-1", "property": "Bader charges", "method": {"name": "r²SCAN+rVV10, with Bader's analysis of the density", "program": "our DFT code", "known_error": "In our tests on over 100 crystals, our DFT code's and VASP's mean charges of an element differed by 0.01 e in the median, and by about 0.3 e at most, in perchlorates, where our DFT code's match a calculation with all the electrons."}, "notes": ["Sites are numbered by element in the order of the structure's list, and are given only where an element's atoms differ by 0.05 e or more.", "A Bader charge is not an oxidation state: in a salt it's usually smaller, and in an alloy it also counts how the atoms share the space.", "Our own script averages the atoms' charges, and gives any maximum of the density on a bond between two like atoms of a non-metal or metalloid to those atoms.", "The remaining notes are on the crystal's structure and ground state.", "The gap in r²SCAN+rVV10 is typically 20 to 30% too narrow, by our tests."], "caution": "The crystal's structure or ground state is in some doubt; see the notes after the results.", "structure": {"cell": {"a": 7.028, "b": 9.909, "c": 10.707, "alpha": 97.8, "beta": 109.84, "gamma": 104.6}, "sites": [["La", "2i", 0.253, 0.4086, 0.0725], ["H", "2i", 0.0454, 0.6688, 0.6978], ["H", "2i", 0.0317, 0.8651, 0.292], ["H", "2i", 0.1045, 0.396, 0.567], ["H", "2i", 0.1402, 0.5835, 0.4352], ["H", "2i", 0.1103, 0.8649, 1.0075], ["H", "2i", 0.2424, 0.1161, 0.9166], ["H", "2i", 0.2215, 0.7738, 0.1053], ["H", "2i", 0.1868, 0.8315, 0.5273], ["H", "2i", 0.2928, 0.655, 0.6958], ["H", "2i", 0.3614, 0.3176, 0.4445], ["H", "2i", 0.4301, 0.2353, 0.9018], ["H", "2i", 0.4166, 0.0411, 0.7209], ["C", "2i", 0.0157, 0.4726, 0.565], ["C", "2i", 0.1025, 0.1237, 0.216], ["C", "2i", 0.1383, 0.5959, 0.6953], ["C", "2i", 0.1354, 0.9564, 0.3774], ["C", "2i", 0.1765, 0.5377, 0.8212], ["C", "2i", 0.1865, 0.0935, 0.3537], ["C", "2i", 0.2224, 0.9381, 0.5091], ["C", "2i", 0.3202, 0.2111, 0.4624], ["C", "2i", 0.3524, 0.056, 0.6182], ["C", "2i", 0.3993, 0.1936, 0.595], ["C", "2i", 0.4706, 0.6756, 0.2927], ["O", "2i", 0.0769, 0.9513, 0.8731], ["O", "2i", 0.0374, 0.5146, 0.8733], ["O", "2i", 0.0899, 0.7969, 0.065], ["O", "2i", 0.2218, 0.2336, 0.1996], ["O", "2i", 0.3452, 0.2144, 0.9571], ["O", "2i", 0.3456, 0.5058, 0.873], ["O", "2i", 0.4013, 0.6876, 0.1682], ["O", "2i", 0.4324, 0.5544, 0.3188]], "relaxed_in": "r²SCAN+rVV10", "starting_structure": "a measured one from the Crystallography Open Database"}, "values": {"mean_charges_e": {"La": 2.32, "H": 0.25, "C": 0.45, "O": -1.29}, "charges_of_unlike_sites_e": {"H1": 0.04, "H2": 0.08, "H3": 0.02, "H4": 0.02, "H5": 0.64, "H6": 0.66, "H7": 0.64, "H8": 0.05, "H9": 0.05, "H10": 0.12, "H11": 0.64, "H12": 0.07, "C1": 0.03, "C2": 1.72, "C3": 0.01, "C4": -0.03, "C5": 1.67, "C6": -0.02, "C7": -0.01, "C8": -0.04, "C9": -0.03, "C10": -0.03, "C11": 1.66}, "mean_basin_volumes_Å3": {"La": 17.7, "H": 5.2, "C": 9.0, "O": 16.5}}, "ground_state": {"method": "r²SCAN+rVV10", "program": "our DFT code", "energy_above_hull_meV_per_atom": 113, "magnetic_order": "none"}, "notes_on_the_results": {"notes": ["The basins leave out 5% of the cell, where the density is under 0.001 electrons per bohr³.", "The remaining notes are on the crystal's structure and ground state.", "The crystal's relaxation moved far from the starting structure."]}, "run_times": {"this_property": ["Our DFT code, r²SCAN+rVV10 single point with Bader charges (64 atoms, 72 k-points): 41 s on 16 vCPUs (AMD EPYC)."]}}